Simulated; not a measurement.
{"formula": "Zr2Ir3Si4", "space_group": "Cmce", "property": "electric field gradients and quadrupole couplings", "method": {"name": "r²SCAN", "program": "dft", "known_error": "These runs use's own PAW data, which differ from the ground state's."}, "notes": ["The gradients are for atoms at rest. Vzz is the tensor's principal value of largest size. A coupling is the size of eQVzz/h, for the isotope's tabulated quadrupole moment Q (Stone, IAEA, INDC(NDS)-0833, 2021). A site's number counts its element's sites in the structure's order.", "Spin–orbit coupling is left out, which can move the gradients at and beside Ir. In our tests it moved some heavy elements' by next to nothing, and Bi's in Bi₂Se₃ by over half."], "caution": "Some of these results are doubtful; see the notes after them.", "structure": {"cell": {"a": 5.491, "b": 14.29, "c": 6.962}, "sites": [["Zr", "8f", 0, 0.0981, 0.3997], ["Ir", "4a", 0, 0, 0], ["Ir", "8e", 0.25, 0.2681, 0.25], ["Si", "8e", 0.25, 0.4366, 0.25], ["Si", "8f", 0, 0.1779, 0.0249]], "relaxed_in": "r²SCAN", "starting_structure": "a calculated one from the Alexandria database"}, "values": {"sites": {"Zr": {"Vzz_1e21_V_per_m2": -8.72, "asymmetry": 0.43, "isotope": "91Zr", "quadrupole_coupling_size_MHz": 37.1, "highest_NQR_line_MHz": 10.8}, "Ir1": {"Vzz_1e21_V_per_m2": -10.5, "asymmetry": 0.49, "Vzz_axis": "at 37° to its shortest bond (to Si)", "isotope": "191Ir", "quadrupole_coupling_size_MHz": 207, "highest_NQR_line_MHz": 107}, "Ir2": {"Vzz_1e21_V_per_m2": 24.8, "asymmetry": 0.39, "Vzz_axis": "along c", "isotope": "191Ir", "quadrupole_coupling_size_MHz": 490, "highest_NQR_line_MHz": 251}, "Si1": {"Vzz_1e21_V_per_m2": 4.1, "asymmetry": 0.02}, "Si2": {"Vzz_1e21_V_per_m2": -1.41, "asymmetry": 0.34}}}, "ground_state": {"method": "r²SCAN", "program": "dft", "energy_above_hull_meV_per_atom": 14, "magnetic_order": "none"}, "notes_on_the_results": {"notes": ["By Löwdin's projections in the DFT code, Ir1's d orbitals hold 8.10 electrons, and dxy + dx²−y² − (dxz + dyz)/2 − dz² is −0.02, with z along the axis of Vzz; Ir2's d orbitals hold 8.09 electrons, and dxy + dx²−y² − (dxz + dyz)/2 − dz² is −0.09, with z along the axis of Vzz. These counts move charge from anions to cations, so they compare only between sites with like neighbours, and to about 0.03 electron. A positive imbalance makes Vzz more positive, but uneven p orbitals, which aren't counted, often outweigh it.", "The gradient at Ir1 and Ir2 is less sure than the known error says.", "At Zr, Si1 and Si2, a coarser mesh of k-points may change the gradient by up to a quarter, or by 0.04 × 10²¹ V/m² where it is small."]}, "run_times": {"this_property": ["r²SCAN single point with electric field gradients (18 atoms, 756 k-points): 1.8 min on 4 vCPUs (Intel Xeon).", "r²SCAN single point with electric field gradients on a coarser k-mesh as a check (18 atoms, 320 k-points): 76 s on 4 vCPUs (Intel Xeon).", "r²SCAN single point (18 atoms, 320 k-points): 16 s on 16 vCPUs (AMD EPYC).", "Together these used 17 vCPU-minutes."]}}